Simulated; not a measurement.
{"formula": "BaCu6Sn2", "space_group": "P4/mmm", "property": "band gap", "method": {"name": "HSE06, without phonons or spin–orbit coupling", "program": "dft", "known_error": "In our tests HSE06 closed several narrow gaps, of up to 0.3 eV, and an optical one of 0.75 eV. A zero can also be false where the real crystal has a lower symmetry."}, "structure": {"cell": {"a": 4.41, "c": 8.554}, "sites": [["Ba", "1a", 0, 0, 0], ["Cu", "1b", 0, 0, 0.5], ["Cu", "1d", 0.5, 0.5, 0.5], ["Cu", "4i", 0, 0.5, 0.3536], ["Sn", "2h", 0.5, 0.5, 0.1875]], "relaxed_in": "r²SCAN", "starting_structure": "a guess, made by putting other elements into a known structure and scaling its cell"}, "values": {"band_gap_eV": 0.0, "band_gap_with_spin_orbit_eV": null}, "ground_state": {"method": "r²SCAN", "program": "dft", "energy_above_hull_meV_per_atom": 134, "band_gap_eV": 0.0, "band_gap_with_spin_orbit_eV": 0.0, "magnetic_order": "none"}, "notes_on_the_results": {"notes": ["HSE06 with spin–orbit coupling wasn't run, since so plain a metal would have no gap with it either."]}, "run_times": {"this_property": ["HSE06 single point with band energies (9 atoms, 108 k-points, bands at 9 k-points): 27 s on 16 vCPUs (AMD EPYC)."]}}